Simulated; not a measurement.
{"formula": "RbHgI3·H2O", "space_group": "Cc", "property": "electric field gradients and quadrupole couplings", "method": {"name": "r²SCAN+rVV10", "program": "dft", "known_error": "These runs use's own PAW data, which differ from the ground state's."}, "notes": ["The gradients are for atoms at rest. Vzz is the tensor's principal value of largest size. A coupling is the size of eQVzz/h, for the isotope's tabulated quadrupole moment Q (Stone, IAEA, INDC(NDS)-0833, 2021). A site's number counts its element's sites in the structure's order.", "Spin–orbit coupling is left out, which can move the gradients at and beside Hg and I. In our tests it moved some heavy elements' by next to nothing, and Bi's in Bi₂Se₃ by over half.", "We haven't compared a gradient at Hg with measurement, so the known error doesn't cover it.", "Our tests had no ²H. Where water or a CH₃, NH₃ or NH₄ group turns, a measured coupling is an average, and can be far smaller.", "The remaining notes are on the crystal's structure and ground state.", "The gap in r²SCAN+rVV10 is typically 20 to 30% too narrow, by our tests.", "With spin–orbit coupling a gap in r²SCAN+rVV10 is usually too narrow, so it needn't be nearer the real one than the gap without."], "caution": "Some of these results are doubtful; see the notes after them.", "structure": {"cell": {"a": 10.991, "b": 9.649, "c": 8.811, "beta": 89.38}, "sites": [["Rb", "4a", 0, 0.1126, 0], ["Hg", "4a", 0.1262, 0.4656, 0.3196], ["O", "4a", 0.5045, 0.3573, 0.1764], ["H", "4a", 0.0771, 0.1875, 0.6371], ["H", "4a", 0.4393, 0.297, 0.144], ["I", "4a", 0.205, 0.1944, 0.3338], ["I", "4a", 0.2893, 0.3178, 0.8366], ["I", "4a", 0.459, 0.0061, 0.5756]], "relaxed_in": "r²SCAN+rVV10", "starting_structure": "a calculated one from the Open Quantum Materials Database"}, "values": {"sites": {"Rb": {"Vzz_1e21_V_per_m2": -4.75, "asymmetry": 0.73, "isotope": "87Rb", "quadrupole_coupling_size_MHz": 15.3, "highest_NQR_line_MHz": 8.31}, "Hg": {"Vzz_1e21_V_per_m2": -14.6, "asymmetry": 0.9, "Vzz_axis": "at 28° to its shortest bond (to I)", "isotope": "201Hg", "quadrupole_coupling_size_MHz": 137, "highest_NQR_line_MHz": 77.2}, "O": {"Vzz_1e21_V_per_m2": -15.3, "asymmetry": 0.8, "isotope": "17O", "quadrupole_coupling_size_MHz": 9.46, "highest_NQR_line_MHz": 2.59}, "H1": {"Vzz_1e21_V_per_m2": 3.97, "asymmetry": 0.12, "isotope": "2H", "quadrupole_coupling_size_MHz": 0.274, "highest_NQR_line_MHz": 0.214}, "H2": {"Vzz_1e21_V_per_m2": 3.97, "asymmetry": 0.12, "isotope": "2H", "quadrupole_coupling_size_MHz": 0.274, "highest_NQR_line_MHz": 0.214}, "I1": {"Vzz_1e21_V_per_m2": 51.8, "asymmetry": 0.02, "isotope": "127I", "quadrupole_coupling_size_MHz": 862, "highest_NQR_line_MHz": 258}, "I2": {"Vzz_1e21_V_per_m2": 52.1, "asymmetry": 0.05, "isotope": "127I", "quadrupole_coupling_size_MHz": 867, "highest_NQR_line_MHz": 260}, "I3": {"Vzz_1e21_V_per_m2": -36.2, "asymmetry": 0.61, "isotope": "127I", "quadrupole_coupling_size_MHz": 603, "highest_NQR_line_MHz": 170}}}, "ground_state": {"method": "r²SCAN+rVV10", "program": "dft", "energy_above_hull_meV_per_atom": 0, "magnetic_order": "none"}, "notes_on_the_results": {"notes": ["Where the asymmetry is near 1, Vzz's sign and axis say little."]}, "run_times": {"this_property": ["r²SCAN+rVV10 single point with electric field gradients (16 atoms, 100 k-points): 32 s on 4 vCPUs (Intel Xeon)."]}}